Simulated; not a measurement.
{"formula": "Y2GaSe", "space_group": "R-3m", "property": "plasma frequency and Fermi velocity", "method": {"name": "r²SCAN", "program": "The DFT code and BoltzTraP2 26.3.1", "known_error": "In our tests on 28 metals, its plasma frequencies missed the measured ones by 13% in the median and were mostly too high, most of all in the magnets Fe and FeSn, at 1.7 and 2.6 times the measured."}, "notes": ["BoltzTraP2 interpolated the bands from 264 irreducible k-points. The sums over the Fermi surface are at 300 K, without spin–orbit coupling. The plasma frequency is Drude's, unscreened. All electrons are taken to have one mean free path λ, which isn't calculated. Correlations that make electrons heavier are left out."], "caution": "The crystal's structure or ground state is in some doubt; see the notes after the results.", "structure": {"cell": {"a": 3.969, "c": 21.841}, "sites": [["Y", "6c", 0, 0, 0.2493], ["Ga", "3a", 0, 0, 0], ["Se", "3b", 0, 0, 0.5]], "relaxed_in": "r²SCAN", "starting_structure": "a calculated one from the Alexandria database"}, "values": {"plasma_frequency_eV": 3.64, "rms_fermi_velocity_1e5_m_per_s": 6.04, "resistivity_times_mean_free_path_1e-16_ohm_m2": 22.7, "lowest_plasma_frequency_eV": 2.62, "highest_plasma_frequency_eV": 4.05, "resistivity_times_mean_free_path_along_best_axis_1e-16_ohm_m2": 18.1, "resistivity_times_mean_free_path_along_worst_axis_1e-16_ohm_m2": 46.2}, "ground_state": {"method": "r²SCAN", "program": "dft", "energy_above_hull_meV_per_atom": 71, "magnetic_order": "none"}, "notes_on_the_results": {"notes": ["The plasma frequency is 4.05 eV in the ab plane and 2.62 along c, with a root mean square of 3.64. On their own k-mesh, these sums have 0.35 states per eV and atom at the Fermi level.", "The resistivity times λ is 18.1 × 10⁻¹⁶ Ω m² in the ab plane and 46.2 along c, with a harmonic mean of 22.7.", "The remaining notes are on the crystal's structure and ground state.", "The crystal lies 71 meV per atom above another structure of this formula, one from Alexandria in space group Cmcm."]}, "run_times": {"this_property": ["r²SCAN single point with band energies, 3 runs (4 atoms, 500 k-points): from 13 s (bands at 98 k-points) to 22 s (bands at 320 k-points) on 4 vCPUs (Intel Xeon), summing to 53 s.", "BoltzTraP2, band interpolation and Boltzmann transport, 2 runs (4 atoms): 4 s (4 bands, 264 irreducible k-points) and 5 s (3 bands, 98 irreducible k-points) on 4 vCPUs (AMD EPYC).", "Together these used 4.1 vCPU-minutes."]}}